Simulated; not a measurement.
{"formula": "NiCoP2O7", "space_group": "C2", "property": "electronic permittivity and Born charges", "method": {"name": "HSE06 perturbation theory, with the ions held, on the structure from r²SCAN+U (U = 2.4 eV on Ni and 2.3 eV on Co), in its magnetic order", "program": "dft", "known_error": "In our tests of HSE06 on 15 magnetic insulators, beside four in which it gave no value or didn't finish, the electronic permittivity was typically 6% from the measured one, and no crystal's mean error was much over 10%, except in two compounds of Eu, whose values were 20 and 51% too high."}, "notes": ["The indices and the reflectance, at normal incidence, hold well below the gap and above the vibrations, and the polarisability is by Clausius and Mossotti's relation. A single permittivity is a mean over directions, and the single index and the reflectance follow from the mean electronic permittivity. The principal indices are listed lowest first, and the birefringence is their spread.", "Tensors have x along a and y in the plane of a and b, and a Born tensor is that of the atom at its site's listed position, with a row for each direction of the field. An element's sites are numbered in the structure's order.", "The structure's stability wasn't tested in HSE06.", "The remaining notes are on the crystal's structure and ground state.", "In our tests on oxides, the gap in r²SCAN with a U missed measured ones by 0.5 eV on average, and was about as often too wide as too narrow.", "r²SCAN+U can choose the wrong magnetic order, or give one to a crystal that really has none."], "structure": {"cell": {"a": 6.482, "b": 8.319, "c": 4.476, "beta": 103.02}, "sites": [["Ni", "2a", 0, 0, 0], ["Co", "2a", 0, 0.3722, 0], ["P", "4c", 0.2176, 0.6813, 0.4059], ["O", "2b", 0, 0.6611, 0.5], ["O", "4c", 0.1223, 0.1854, 0.2865], ["O", "4c", 0.2175, 0.8362, 0.2264], ["O", "4c", 0.2354, 0.5313, 0.2165]], "relaxed_in": "r²SCAN+U (U = 2.4 eV on Ni and 2.3 eV on Co)", "starting_structure": "a calculated one from the Open Quantum Materials Database"}, "values": {"electronic_permittivity": 3.08, "refractive_index": 1.76, "principal_refractive_indices": [1.744, 1.755, 1.767], "birefringence": 0.023, "reflectance_below_the_gap": 0.075, "electronic_polarisability_Å3_per_formula_unit": 11.5, "electronic_permittivity_tensor": [[3.11, 0, 0.02], [0, 3.08, 0], [0.02, 0, 3.05]], "born_charges_e": [{"site": "Ni", "mean": 2.31, "tensor": [[2.4, 0, 0.05], [0, 2.37, 0], [0.08, 0, 2.16]]}, {"site": "Co", "mean": 2.44, "tensor": [[2.44, 0, 0.11], [0, 2.5, 0], [0.15, 0, 2.37]]}, {"site": "P", "mean": 4.02, "tensor": [[4.26, 0.15, -0.1], [0, 3.74, 0.01], [-0.17, 0.03, 4.06]]}, {"site": "O1", "mean": -2.08, "tensor": [[-3.96, 0, 0.86], [0, -1.0, 0], [0.83, 0, -1.29]]}, {"site": "O2", "mean": -1.83, "tensor": [[-1.57, 0.02, -0.66], [0.02, -1.51, 0.01], [-0.57, 0, -2.41]]}, {"site": "O3", "mean": -1.75, "tensor": [[-1.52, 0, 0.08], [0.04, -2.13, 0.69], [0.09, 0.74, -1.61]]}, {"site": "O4", "mean": -1.77, "tensor": [[-1.62, 0.05, 0.17], [-0.03, -2.04, -0.67], [0.13, -0.74, -1.66]]}]}, "ground_state": {"method": "r²SCAN+U", "program": "dft", "energy_above_hull_meV_per_atom": 10, "magnetic_order": "antiferromagnetic"}, "run_times": {"this_property": ["HSE06 single point (22 atoms, 12 k-points, spin-polarised): 4.5 min on 16 vCPUs (AMD EPYC).", "HSE06 DFPT permittivity and Born charges with their ground state (22 atoms, 12 k-points, further k-points of its own for the field's response, spin-polarised): 4.2 min on 16 vCPUs (AMD EPYC).", "Together these used 2.3 vCPU-hours."]}}